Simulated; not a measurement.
{"formula": "Li2Ti2NiPdGa2", "space_group": "P-4m2", "property": "electric field gradients and quadrupole couplings", "method": {"name": "r²SCAN", "program": "our DFT code", "known_error": "In our tests on 74 crystals, 83 quadrupole couplings of various elements lay typically 10% from the measured ones, and within 25% four times in five, though small ones can be far off."}, "notes": ["The gradients are for atoms at rest. Vzz is the tensor's principal value of largest size. A coupling is the size of eQVzz/h, for the isotope's tabulated quadrupole moment Q (Stone, IAEA, INDC(NDS)-0833, 2021). A site's number counts its element's sites in the structure's order.", "The gradient at Ni is less sure than the known error says. In our repeats of gradients over 0.3 × 10²¹ V/m² that passed our other checks, our DFT code's and VASP's sizes differed by over a quarter at 17 of 48 sites of Ni and 12 of 44 of Ir, against 4% of all others.", "The remaining notes are on the crystal's structure and ground state.", "In an intermetallic compound, boride, carbide or silicide of a transition metal, the gap in r²SCAN can be too wide as well as too narrow."], "values": {"sites": {"Li1": {"Vzz_1e21_V_per_m2": 0.0}, "Li2": {"Vzz_1e21_V_per_m2": 0.023, "asymmetry": 0.0, "isotope": "7Li", "quadrupole_coupling_size_MHz": 0.022, "highest_NQR_line_MHz": 0.011}, "Ti": {"Vzz_1e21_V_per_m2": -0.172, "asymmetry": 0.47, "isotope": "49Ti", "quadrupole_coupling_size_MHz": 1.03, "highest_NQR_line_MHz": 0.215}, "Ni": {"Vzz_1e21_V_per_m2": -0.141, "asymmetry": 0.0, "isotope": "61Ni", "quadrupole_coupling_size_MHz": 0.553, "highest_NQR_line_MHz": 0.276}, "Pd": {"Vzz_1e21_V_per_m2": null}, "Ga": {"Vzz_1e21_V_per_m2": -0.51, "asymmetry": 0.05, "Vzz_axis": "at right angles to c", "isotope": "69Ga", "quadrupole_coupling_size_MHz": 2.1, "highest_NQR_line_MHz": 1.05}}}, "structure": {"cell": {"a": 4.21, "c": 6.022}, "sites": [["Li", "1a", 0, 0, 0], ["Li", "1c", 0.5, 0.5, 0.5], ["Ti", "2g", 0, 0.5, 0.2376], ["Ni", "1b", 0.5, 0.5, 0], ["Pd", "1d", 0, 0, 0.5], ["Ga", "2g", 0, 0.5, 0.7596]], "relaxed_in": "r²SCAN", "starting_structure": "a calculated one from the Open Quantum Materials Database"}, "ground_state": {"method": "r²SCAN", "program": "our DFT code", "energy_above_hull_meV_per_atom": 5, "magnetic_order": "none"}, "notes_on_the_results": {"notes": ["In 10²¹ V/m², Vzz comes out as +0.09 (asymmetry 0.00) at Pd. That isn't given as a value, since it's what is left of large parts that cancel, on which our codes have disagreed.", "Among the atoms of Ga, Vzz lies along 2 different directions.", "By Löwdin's projections, Ga's p orbital along the axis of Vzz holds 1.03 electrons, and the two across it 1.02 each on average. These counts move charge from anions to cations, so they compare only between sites with like neighbours, and to about 0.03 electron. In our tests an imbalance of under 0.2 electron followed the gradient poorly.", "At Li1, Vzz is under 0.005 in size, and is counted as zero."]}, "run_times": {"this_property": ["Our DFT code, r²SCAN single point with electric field gradients (8 atoms, 384 k-points): 8 s on 4 vCPUs (AMD EPYC).", "Our DFT code, r²SCAN single point (8 atoms, 384 k-points): 9 s on 4 vCPUs (AMD EPYC).", "Together these used 68 vCPU-seconds."]}}